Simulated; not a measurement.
{"material": "amorphous SiO₂/largely crystalline HfO₂ with an oxide layer of 75% Ca and 25% Sc", "family": "dipole layers between amorphous silica and largely crystalline hafnia", "design": {"dopant": "Ca", "codopant": "Sc", "share": 25}, "added_cations_1e14_per_cm2": {"Ca": 5.44, "Sc": 1.81}, "method": "Learned potentials made this structure. NEP89 quenched the two films, and PET-MAD relaxed them, and then, with every mass set to 25 u, melted the middle of the stack at 5000 K, held it at 3200 K for 4.5 ps, cooled it to 1400 K in 9 ps and then to 100 K, and relaxed it. r²SCAN at 500 eV (PAW, Γ point, dipole correction) then relaxed it for up to 12 steps, towards 0.12 eV/Å. Atoms tagged 0 stayed where the potentials put them, and those tagged 2 moved as one body. The undoped stacks' and crystalline oxides' values were calculated beforehand in the DFT code, with the same PAW files. A threshold shift is the vacuum step of a blank, which is the same stack with a layer of HfO₂, less this stack's.", "check_against_measurements": "This method missed its check: for six elements, differences between mean shifts were 0.32 V off, where 0.25 was allowed and predicting no change gives 0.44. That supports a large change's direction, and not its size. The other quantities are unchecked. No measured shift was compared for Ca. Measured with Sc alone, in other stacks: −0.05 V for a whole film of its oxide, with fixed charge taken out (Adachi et al., ECS Transactions 11(4), 157, 2007).", "limits": "There is no silicon channel, gate metal or fixed charge, and the layer was put at the interface by hand. The potentials have no explicit long-range electrostatics. PET-MAD's energies favour large dipoles more than r²SCAN's do, so it probably exaggerates differences between layers. The slab's free faces can set its gap. The melt's height is fixed by an assumed volume for each oxide, which the added thickness mostly repeats.", "note": "This is one small glass. Its step scatters from glass to glass by 0.6 to 1.2 V, depending on the layer, so only the mean of many is a prediction. A state's shares are as the DFT code divides it among the atoms, and another division would give other shares.", "zero_of_the_shifts": "The blank only adds HfO₂ to HfO₂, which should shift nothing, yet its vacuum step lies 0.26 ± 0.05 V from that of the stack with no layer, for an unknown cause. So the zero of these shifts is unsure by about that much, and those from the blank were mostly more negative than the measured ones.", "threshold_shift_of_all_cells_V": {"mean": -0.64, "standard_error": 0.078, "cells": 128, "mean_from_the_stack_with_no_layer": -0.376}, "r2SCAN": {"vacuum_step_hafnia_less_silica_eV": -1.913, "slab_gap_eV": 3.595, "highest_filled_state_shares": {"O": 0.92, "Si": 0.01, "Hf": 0.01, "Ca": 0.01, "Sc": 0.05}, "lowest_empty_state_shares": {"O": 0.4, "Si": 0.0, "Hf": 0.6, "Ca": 0.0, "Sc": 0.0}, "threshold_shift_V": 0.937, "largest_force_left_eV_per_angstrom": 0.116, "dopants": {"Ca": {"effective_coordination_number": 5.0, "oxygen_bond_angstrom": 2.342, "share_of_its_oxygens_on_Si": 0.48, "share_of_its_oxygens_on_Hf": 0.56}, "Sc": {"effective_coordination_number": 4.87, "oxygen_bond_angstrom": 2.058, "share_of_its_oxygens_on_Si": 0.56, "share_of_its_oxygens_on_Hf": 0.33}}, "Si_O_Si_bridges": 43, "oxygens_on_one_Si": 10, "O_O_bonds": 0}, "structure_from_the_learned_potentials": {"cell_angstrom": [10.5, 10.5, 29.0], "elements": "O O O O O O Si O Si Si Si O O O O O Si Si Si O O O O O O Si Si Si O O O Si O O O O Si O O O O Si O O O O Si Si O O Si Si O O Si O O O O O Si Si Si Si O O O Si O O O Si O O Hf O O Hf O Hf O O O Hf O Hf O O O O Hf O Hf Hf Hf Hf O O O O O O Hf O O O Hf O Hf O O O O Hf O O Hf Hf O O O Hf O O Hf O Hf O O O Hf Hf O O O Hf Hf O O O O Hf O O Ca O Ca Ca Ca Sc O O O O Sc O O Ca O Ca O", "tags": "10111001101101000101001001100010000101111001000010001111001111100101010121112212222122111221211121121122211112112222121221122112211122122111222111111111111111111", "positions_angstrom": [[8.056, 2.459, 10.292], [5.072, 6.774, 6.685], [5.258, 6.565, 10.233], [7.32, 5.301, 11.319], [1.241, 8.08, 12.179], [7.881, 7.636, 6.348], [1.552, 8.604, 6.69], [5.279, 9.003, 10.775], [4.287, 5.297, 9.95], [4.148, 9.952, 6.523], [8.085, 9.532, 11.373], [5.256, 4.03, 10.4], [2.979, 3.093, 6.592], [9.282, 2.932, 17.91], [3.766, 5.393, 8.415], [9.77, 1.144, 8.779], [4.413, 2.364, 6.824], [5.411, 9.323, 12.363], [8.202, 1.289, 9.183], [10.386, 4.019, 15.975], [1.189, 4.68, 8.174], [5.832, 3.13, 6.516], [1.672, 0.12, 12.365], [2.469, 7.542, 7.555], [9.342, 5.638, 5.626], [0.76, 6.594, 11.728], [3.124, 0.901, 12.115], [9.357, 4.074, 6.073], [6.7, 7.83, 8.539], [0.802, 9.751, 7.554], [1.006, 6.602, 10.121], [0.252, 5.694, 9.035], [4.373, 0.968, 5.975], [9.897, 6.681, 8.034], [2.63, 5.498, 6.092], [7.615, 8.032, 10.897], [3.447, 0.871, 8.977], [9.207, 3.868, 12.261], [0.696, 9.792, 10.09], [6.773, 2.969, 12.458], [9.598, 6.483, 11.991], [7.42, 2.819, 6.795], [1.883, 1.278, 8.793], [5.17, 4.859, 12.971], [0.444, 3.66, 5.985], [4.423, 2.023, 8.412], [1.805, 4.212, 6.717], [0.62, 0.262, 8.793], [6.972, 9.909, 12.555], [3.784, 10.035, 8.115], [9.432, 7.019, 6.494], [6.34, 7.835, 6.962], [4.326, 10.486, 12.858], [9.626, 4.885, 9.887], [6.212, 7.83, 10.081], [3.065, 5.243, 10.942], [8.34, 2.939, 5.387], [7.462, 1.465, 7.729], [1.142, 5.38, 12.69], [3.605, 0.749, 10.569], [9.558, 2.663, 16.241], [8.918, 5.166, 11.305], [6.1, 4.313, 11.77], [3.541, 6.37, 7.14], [8.438, 3.956, 7.471], [7.865, 10.42, 10.015], [2.795, 9.296, 5.817], [8.294, 2.524, 11.939], [5.598, 9.187, 6.397], [8.882, 1.27, 12.637], [0.24, 7.899, 5.951], [0.682, 9.522, 11.675], [7.877, 3.05, 21.594], [8.306, 2.352, 15.331], [2.441, 6.394, 19.538], [8.753, 6.642, 17.732], [7.876, 10.051, 21.595], [4.038, 1.296, 22.092], [6.255, 6.536, 17.775], [1.373, 6.545, 23.187], [7.921, 1.298, 23.552], [10.405, 6.547, 21.793], [10.404, 3.047, 21.795], [7.776, 3.096, 19.38], [2.668, 4.796, 23.563], [1.373, 3.045, 23.187], [0.679, 6.834, 18.938], [6.668, 1.156, 19.147], [9.087, 1.296, 19.968], [7.92, 4.797, 23.55], [6.628, 3.044, 23.182], [3.448, 8.269, 19.769], [9.29, 4.796, 22.079], [2.678, 3.023, 19.519], [5.194, 4.794, 18.06], [7.72, 9.915, 19.517], [0.227, 1.295, 23.608], [8.899, 8.244, 20.041], [1.208, 9.831, 18.256], [5.481, 1.294, 23.613], [4.947, 4.882, 16.069], [6.386, 8.427, 19.365], [1.374, 10.044, 23.188], [0.226, 4.796, 23.609], [2.627, 6.549, 21.606], [3.846, 3.052, 17.868], [10.303, 5.229, 17.892], [9.101, 4.836, 19.794], [5.208, 1.507, 17.752], [10.403, 10.045, 21.796], [6.31, 8.877, 16.484], [4.14, 10.14, 17.883], [5.151, 10.045, 21.8], [6.627, 6.544, 23.181], [2.668, 1.299, 23.564], [5.48, 8.294, 23.612], [4.837, 8.095, 17.736], [9.291, 1.296, 22.08], [3.931, 1.341, 19.938], [2.626, 3.05, 21.604], [7.878, 6.549, 21.594], [7.623, 6.643, 19.471], [3.794, 4.752, 20.002], [2.668, 8.298, 23.561], [4.04, 8.295, 22.09], [9.095, 8.427, 15.357], [7.634, 7.403, 16.143], [5.48, 4.795, 23.612], [7.92, 8.297, 23.549], [7.396, 5.935, 14.917], [2.748, 10.202, 19.418], [10.334, 0.871, 18.338], [0.226, 8.294, 23.609], [5.151, 3.045, 21.8], [6.5, 3.215, 17.719], [6.628, 10.044, 23.182], [9.291, 8.295, 22.079], [6.578, 4.81, 19.658], [5.429, 1.332, 15.863], [8.945, 9.986, 17.961], [5.152, 6.544, 21.798], [4.038, 4.795, 22.091], [2.626, 10.051, 21.605], [3.656, 6.309, 17.99], [8.702, 0.119, 14.49], [10.486, 1.322, 16.365], [9.942, 5.684, 14.377], [4.635, 9.814, 15.148], [6.343, 3.404, 14.977], [2.98, 4.425, 12.7], [1.535, 4.444, 18.646], [4.028, 7.797, 15.954], [9.575, 9.439, 12.048], [3.086, 5.595, 14.28], [4.82, 6.378, 14.529], [3.062, 2.374, 12.704], [5.223, 8.171, 13.455], [0.014, 8.283, 17.204], [1.414, 1.488, 19.471], [2.534, 5.078, 16.256], [0.594, 6.288, 16.38]]}, "structure_after_r2SCAN": {"cell_angstrom": [10.5, 10.5, 29.0], "elements": "O O O O O O Si O Si Si Si O O O O O Si Si Si O O O O O O Si Si Si O O O Si O O O O Si O O O O Si O O O O Si Si O O Si Si O O Si O O O O O Si Si Si Si O O O Si O O O Si O O Hf O O Hf O Hf O O O Hf O Hf O O O O Hf O Hf Hf Hf Hf O O O O O O Hf O O O Hf O Hf O O O O Hf O O Hf Hf O O O Hf O O Hf O Hf O O O Hf Hf O O O Hf Hf O O O O Hf O O Ca O Ca Ca Ca Sc O O O O Sc O O Ca O Ca O", "tags": "10111001101101000101001001100010000101111001000010001111001111100101010121112212222122111221211121121122211112112222121221122112211122122111222111111111111111111", "positions_angstrom": [[8.094, 2.468, 10.275], [5.072, 6.774, 6.685], [5.241, 6.563, 10.253], [7.304, 5.238, 11.281], [1.213, 8.074, 12.193], [7.881, 7.636, 6.348], [1.552, 8.604, 6.69], [5.273, 9.022, 10.75], [4.295, 5.282, 9.935], [4.148, 9.952, 6.523], [8.08, 9.521, 11.344], [5.27, 4.0, 10.31], [2.979, 3.093, 6.592], [9.058, 2.713, 17.845], [3.766, 5.393, 8.415], [9.77, 1.144, 8.779], [4.413, 2.364, 6.824], [5.424, 9.353, 12.337], [8.202, 1.289, 9.183], [9.72, 4.043, 15.89], [1.189, 4.68, 8.174], [5.832, 3.13, 6.516], [1.67, 0.111, 12.358], [2.469, 7.542, 7.555], [9.342, 5.638, 5.626], [0.724, 6.589, 11.737], [3.122, 0.89, 12.113], [9.357, 4.074, 6.073], [6.7, 7.83, 8.539], [0.802, 9.751, 7.554], [0.997, 6.596, 10.134], [0.252, 5.694, 9.035], [4.373, 0.968, 5.975], [9.897, 6.681, 8.034], [2.63, 5.498, 6.092], [7.592, 8.02, 10.898], [3.447, 0.871, 8.977], [9.183, 3.872, 12.268], [0.697, 9.784, 10.084], [6.774, 2.853, 12.377], [9.552, 6.483, 11.947], [7.42, 2.819, 6.795], [1.883, 1.278, 8.793], [5.18, 4.697, 12.9], [0.444, 3.66, 5.985], [4.423, 2.023, 8.412], [1.805, 4.212, 6.717], [0.62, 0.262, 8.793], [6.978, 9.944, 12.517], [3.784, 10.035, 8.115], [9.432, 7.019, 6.494], [6.34, 7.835, 6.962], [4.322, 10.479, 12.852], [9.636, 4.861, 9.874], [6.192, 7.828, 10.075], [3.056, 5.19, 10.901], [8.34, 2.939, 5.387], [7.462, 1.465, 7.729], [1.075, 5.37, 12.704], [3.606, 0.751, 10.57], [9.168, 2.555, 16.154], [8.905, 5.142, 11.274], [6.111, 4.201, 11.687], [3.541, 6.37, 7.14], [8.438, 3.956, 7.471], [7.857, 10.414, 9.996], [2.795, 9.296, 5.817], [8.334, 2.495, 11.92], [5.598, 9.187, 6.397], [8.986, 1.267, 12.598], [0.24, 7.899, 5.951], [0.675, 9.517, 11.664], [7.721, 2.879, 21.512], [7.927, 2.08, 15.296], [2.308, 6.216, 19.473], [8.65, 6.528, 17.632], [7.72, 9.88, 21.513], [3.882, 1.125, 22.009], [6.174, 6.399, 17.684], [1.217, 6.374, 23.104], [7.765, 1.127, 23.469], [10.249, 6.376, 21.71], [10.248, 2.876, 21.712], [7.595, 2.91, 19.31], [2.512, 4.625, 23.48], [1.217, 2.874, 23.105], [0.597, 6.713, 18.786], [6.512, 0.968, 19.132], [8.962, 1.105, 19.881], [7.764, 4.627, 23.468], [6.472, 2.874, 23.099], [3.294, 8.116, 19.708], [9.134, 4.625, 21.997], [2.518, 2.889, 19.424], [5.086, 4.619, 17.886], [7.611, 9.752, 19.433], [0.071, 1.125, 23.525], [8.783, 8.077, 19.95], [1.078, 9.747, 18.072], [5.325, 1.124, 23.53], [4.879, 4.713, 15.928], [6.262, 8.256, 19.339], [1.218, 9.874, 23.105], [0.07, 4.626, 23.526], [2.471, 6.378, 21.523], [3.731, 2.902, 17.833], [10.169, 5.096, 17.747], [8.961, 4.699, 19.679], [5.023, 1.328, 17.75], [10.247, 9.874, 21.714], [6.197, 8.896, 16.565], [3.959, 9.959, 17.84], [4.995, 9.875, 21.717], [6.471, 6.374, 23.098], [2.512, 1.128, 23.482], [5.324, 8.124, 23.53], [4.757, 7.97, 17.778], [9.135, 1.125, 21.997], [3.76, 1.171, 19.845], [2.47, 2.879, 21.522], [7.722, 6.379, 21.512], [7.519, 6.441, 19.38], [3.619, 4.583, 19.949], [2.512, 8.127, 23.479], [3.884, 8.124, 22.008], [9.016, 8.36, 15.305], [7.507, 7.448, 16.135], [5.324, 4.624, 23.53], [7.764, 8.126, 23.467], [7.138, 6.168, 14.764], [2.555, 10.052, 19.33], [10.174, 0.774, 18.186], [0.07, 8.124, 23.527], [4.995, 2.875, 21.717], [6.342, 2.992, 17.666], [6.472, 9.874, 23.099], [9.135, 8.125, 21.997], [6.434, 4.643, 19.552], [5.08, 1.164, 15.845], [8.823, 9.848, 17.855], [4.996, 6.374, 21.716], [3.882, 4.624, 22.009], [2.47, 9.881, 21.523], [3.61, 6.184, 17.995], [8.734, 0.05, 14.42], [10.251, 1.311, 16.197], [9.7, 5.722, 14.308], [4.449, 9.647, 15.135], [5.91, 2.986, 14.77], [2.925, 4.42, 12.657], [1.356, 4.299, 18.577], [4.045, 7.595, 15.927], [9.564, 9.419, 12.026], [3.201, 5.767, 14.018], [5.039, 6.304, 14.315], [3.093, 2.352, 12.729], [5.248, 8.186, 13.41], [-0.126, 8.153, 17.171], [1.247, 1.35, 19.351], [2.613, 5.736, 16.014], [0.458, 6.161, 16.225]]}, "run_times": ["melt and quench of 2 cells with the learned potential PET-MAD, 64 runs (161 atoms): 2,062 to 7,058 s each on 4 vCPUs (AMD EPYC, Intel Xeon).", "r²SCAN relaxation, 128 runs (161 atoms): 92 to 856 s each on 16 vCPUs (AMD EPYC, Intel Xeon).", "HSE06 single point, 4 runs (161 atoms): 427 to 442 s each on 16 vCPUs (AMD EPYC)."]}